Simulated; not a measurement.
{"formula": "La3Zn8", "space_group": "Immm", "property": "Bader charges", "method": {"name": "r²SCAN, with Bader's analysis of the density", "program": "our DFT code", "known_error": "In our tests on over 100 crystals, our DFT code's and VASP's mean charges of an element differed by 0.01 e in the median, and by about 0.3 e at most, in perchlorates, where our DFT code's match a calculation with all the electrons."}, "notes": ["Sites are numbered by element in the order of the structure's list, and are given only where an element's atoms differ by 0.05 e or more.", "A Bader charge is not an oxidation state: in a salt it's usually smaller, and in an alloy it also counts how the atoms share the space.", "Our own script averages the atoms' charges, and gives any maximum of the density on a bond between two like atoms of a non-metal or metalloid to those atoms.", "Electrons between the atoms, as in an electride, count as an atom's unless the density has a maximum there."], "caution": "The crystal's structure or ground state is in some doubt; see the notes after the results.", "structure": {"cell": {"a": 4.194, "b": 4.397, "c": 25.897}, "sites": [["La", "2a", 0, 0, 0], ["La", "4j", 0.5, 0, 0.3482], ["Zn", "4i", 0, 0, 0.2508], ["Zn", "4i", 0, 0, 0.45], ["Zn", "4j", 0.5, 0, 0.0988], ["Zn", "4j", 0.5, 0, 0.1966]], "relaxed_in": "r²SCAN", "starting_structure": "a calculated one from the Alexandria database"}, "values": {"mean_charges_e": {"La": 1.44, "Zn": -0.54}, "charges_of_unlike_sites_e": {"La1": 1.41, "La2": 1.46, "Zn1": -0.31, "Zn2": -0.7, "Zn3": -0.64, "Zn4": -0.52}, "mean_basin_volumes_Å3": {"La": 24.3, "Zn": 20.7}}, "ground_state": {"method": "r²SCAN", "program": "our DFT code", "energy_above_hull_meV_per_atom": 27, "magnetic_order": "ferromagnetic", "kind_of_order_is_decided_in_this_method": false}, "notes_on_the_results": {"notes": ["The remaining notes are on the crystal's structure and ground state.", "The magnetic order is undecided, since the lowest states are too close to rank with confidence. DFT often gives a metal weak moments that the real one lacks, so this one's may not be real."]}, "run_times": {"this_property": ["Our DFT code, r²SCAN single point with Bader charges (11 atoms, 400 k-points, spin-polarised): 24 s on 16 vCPUs (AMD EPYC)."]}}